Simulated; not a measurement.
{"property": "migration barrier, by several methods", "host": "AlN", "host_structure": "wurtzite", "defect": "interstitial Pd", "charge": 0, "unpaired_electrons": 0, "definition": "The highest point of the lowest path that was found on which the guest can travel without end in at least one direction, counted from the defect's lowest form (a form is a relaxed local minimum), at a fixed charge and spin. As for diffusion in equilibrium, the path needn't pass through that form, though a guest that starts there has to get out of it first. The guest may take a host atom's site while that atom stays beside it (within 3.3 Å for the lowest form, unless the path has a lower one, and about 4.7 Å on the way, or 0.3 Å more in the larger cell). It leaves out the energy to form the defect, and any trapping at others. That path is r²SCAN's, for travel within the (0 0 1) plane. A rough first look in r²SCAN tried the charges +2, +1 and 0. This one was taken as the lowest of those over part of the gap. It needn't be the stable one at a given Fermi level.", "in_every_method": "The structures are r²SCAN's, in fixed supercells on the host's r²SCAN lattice, and the other methods' values are at those. A method shares the doubts of those that it builds on. There is no zero-point, thermal or spin–orbit term, and the two functionals have no added dispersion term. The values are for supercells with no spin polarisation, and a state with opposite moments on two parts of the defect can be lower.", "check_against_measurements": "Only the two functionals were set against measurements of anything like this defect. The search can miss a lower form or path, which no later method would mend, and a measured barrier can include trapping or be along a harder direction.", "methods": [{"method": "r²SCAN", "program": "dft", "how": "Plane-wave PAW DFT, on the host's r²SCAN lattice, with the supercell fixed and all atoms free. Forms were relaxed from many starts and joined by climbing-image elastic bands, in r²SCAN at 420 eV, in 96 sites with one mean-value k-point. The search then went on from its low forms and hops in 300 sites with the Γ point. In all it took 123 relaxations and 82 bands in r²SCAN. r²SCAN's barrier is from single points on the deciding structures, at 520 eV with one mean-value k-point. Those runs were made earlier, and aren't among the times below.", "known_error": "It missed 10 loosely measured barriers of interstitials, most in nitrides, by 0.43 eV on average (at worst 1.15 too low).", "barrier_eV": 1.08}, {"method": "HSE06", "program": "dft", "how": "r²SCAN's value, plus the change from r²SCAN to HSE06 in self-consistent single points, in 96 sites at 520 eV with one mean-value k-point.", "known_error": "With its own structures it did about as well as r²SCAN on those.", "barrier_eV": 1.09}, {"method": "RPA+ on r²SCAN's orbitals", "program": "dft", "how": "r²SCAN's value, plus the change from r²SCAN to exact exchange with random-phase correlation and a local short-range correction, evaluated once on r²SCAN's orbitals. That is for the whole cell of 96 sites at 500 eV, without the cores' correlation, at the one k-point (½, ½, 0).", "known_error": "It wasn't checked on this sort of defect, and was no nearer than r²SCAN to other guests' measured barriers. Another k-point moved its change by up to 0.24 eV in a test with a small gap, and by 0.03 or less in four others.", "barrier_eV": 1.18, "each_run_with_its_scf": ["8.0 minutes on 32 vCPUs, with 16 GiB", "8.6 minutes on 32 vCPUs, with 16 GiB"]}, {"method": "RPA+ on HSE06's orbitals", "program": "dft", "how": "HSE06's value, plus the change from HSE06 to exact exchange with random-phase correlation and a local short-range correction, evaluated once on HSE06's orbitals. That is for the whole cell of 96 sites at 500 eV, without the cores' correlation, at the one k-point (½, ½, 0).", "known_error": "It wasn't checked on this sort of defect, and was no nearer than r²SCAN to other guests' measured barriers. Other k-points moved its change by up to 0.05 eV in five hops in Si and Ge.", "barrier_eV": 1.18, "each_run_with_its_scf": ["10.4 minutes on 32 vCPUs, with 22 GiB", "9.6 minutes on 32 vCPUs, with 22 GiB"]}, {"method": "CCSD(T) embedded in RPA+", "program": "dft", "how": "The value in RPA+ on HSE06's orbitals, plus the change when coupled cluster with singles, doubles and perturbative triples replaces it for 58 electrons on and around 1 Pd, 5 N and 5 Al, in the same cell and at the same k-point. It keeps about 8 to 11 virtual natural orbitals for each occupied one, with an MP2 correction for more. The rest of the crystal stays in RPA+.", "known_error": "It wasn't checked on this sort of defect, and was no nearer than r²SCAN to other guests' measured barriers. A larger region or more virtual orbitals moved it by up to 0.03 eV in five simple closed-shell hops.", "barrier_eV": 1.15, "each_run_with_its_scf_and_rpa": ["32.2 minutes on 32 vCPUs, with 40 GiB", "33.0 minutes on 32 vCPUs, with 40 GiB"]}], "warnings_in_those_runs": {"correlation_precision": "With these settings, the correlated method runs partly below double precision."}, "structures": {"about": "r²SCAN's places in the smaller cell, in Å, of the atoms near the change, at the minimum and then at the saddle, where like atoms are paired by nearness. The saddle needn't lie beside the minimum, so the arrows needn't show a single hop, and an atom's periodic image may be nearer to the guest than the place that is shown. A star marks CCSD(T)'s region.", "unit_cell_ang": [[3.107, 0.0, 0.0], [-1.553, 2.69, 0.0], [0.0, 0.0, 4.978]], "supercell_ang": [[0.0, 0.0, 9.957], [0.0, 10.762, 0.0], [-9.32, 5.381, 0.0]], "atoms": ["Pd* 0.00 0.00 0.00 → 0.10 -0.79 -0.02", "N* 0.83 -2.31 1.03 → 0.79 -2.29 1.62", "Al* 0.82 -2.27 -0.92 → 0.85 -2.28 -1.67", "Al* 0.83 -4.10 1.59 → 0.82 -4.10 1.66", "N* 0.82 -4.07 -1.49 → 0.83 -4.11 -1.58", "Al* 2.39 -1.37 1.58 → 2.38 -1.37 1.67", "Al* -0.75 -1.46 1.75 → -0.85 -1.47 1.95", "N* 2.39 -1.38 -1.50 → 2.47 -1.35 -1.64", "N* -0.74 -1.44 -1.68 → -0.83 -1.44 -1.85", "N* -0.78 0.46 1.83 → -0.76 0.40 1.70", "Al* -0.85 0.49 -1.93 → -0.74 0.47 -1.76", "N 0.88 -2.30 -4.00 → 0.90 -2.30 -3.93", "Al 0.87 -2.32 4.08 → 0.89 -2.31 3.92", "N 0.88 1.37 -1.68 → 0.89 1.39 -1.66", "Al 0.89 1.38 1.75 → 0.85 1.32 1.68", "Al 2.38 0.43 -0.92 → 2.36 0.41 -0.94", "Al 0.83 -4.07 -3.38 → 0.84 -4.16 -3.51", "Al 2.40 -1.38 -3.39 → 2.49 -1.34 -3.53", "N 2.42 0.44 1.03 → 2.38 0.42 1.00", "N 0.83 -4.09 3.48 → 0.83 -4.16 3.58", "N 2.39 -1.38 3.48 → 2.47 -1.33 3.58", "Al -0.73 -1.47 -3.59 → -0.77 -1.40 -3.80", "N -0.73 -1.48 3.65 → -0.79 -1.42 3.86", "Al -2.26 -2.25 -0.92 → -2.25 -2.25 -0.90", "N -2.27 -2.28 1.00 → -2.31 -2.29 1.05", "N 2.39 -4.97 0.99 → 2.36 -4.96 0.99", "N -0.72 -4.98 0.99 → -0.72 -4.97 0.99", "N 3.93 -2.27 0.98 → 3.90 -2.26 0.99", "Al 2.37 -4.96 -0.90 → 2.38 -4.95 -0.91", "Al -0.73 -4.96 -0.90 → -0.72 -4.95 -0.90", "Al 3.93 -2.27 -0.91 → 3.93 -2.26 -0.92", "Al -2.35 1.36 1.70 → -2.32 1.33 1.67", "N -2.42 1.40 -1.70 → -2.34 1.36 -1.61"]}, "run_times": ["r²SCAN single point, in the DFT code, 2 runs (97 atoms): 10 to 11 s each on 16 vCPUs (AMD EPYC).", "HSE06 single point, in the DFT code, 2 runs (97 atoms): 40 to 41 s each on 16 vCPUs (AMD EPYC).", "RPA+ single point on r²SCAN's orbitals, in the DFT code, 2 runs (97 atoms): 482 to 516 s each on 32 vCPUs (AMD EPYC).", "RPA+ single point on HSE06's orbitals, in the DFT code, 2 runs (97 atoms): 574 to 629 s each on 32 vCPUs (AMD EPYC).", "CCSD(T) within RPA+ single point on HSE06's orbitals, in the DFT code, 2 runs (97 atoms): 1,933 to 1,984 s each on 32 vCPUs (AMD EPYC)."]}